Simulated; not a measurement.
{"material": "amorphous Zr₀.₈Dy₀.₂O₁.₉ on GaN", "family": "amorphous insulators on GaN and silicon carbide", "design": {"channel": "GaN", "host": "Zr", "guest": "Dy", "share": 0.2, "nitrogen": 0}, "what": "one periodic stack of amorphous Zr₀.₈Dy₀.₂O₁.₉ and GaN(0001), with two interfaces", "formula": "Dy8Ga120Zr32H18N120O85", "method": "Quenched from the melt with the learned potential PET-MAD, and partly relaxed in r²SCAN (our DFT code) with the channel's inner planes held. The barriers use this stack's line-up, HSE06 edges for the channel, and dielectric-dependent PBE0 edges for the vibrating glass. The channel is two mirrored halves, whose backs are capped with hydrogen and face each other across a gap.", "check_against_measurements": {"summary": "Barriers for holes were compared with 18 photoemission values from three groups, mostly of simple oxides on GaN. A change of insulator within one group's values was 0.63 eV off, against 1.03 eV for predicting no change, but among the metal oxides alone it was hardly better than predicting no change. Barriers for electrons failed the same check (1.6 eV off, no better than no change), and oxynitrides, the interface's own dipole and the other properties are unchecked.", "properties": {"barrier for holes": {"bar": "missed, with an error in a change of 0.63 eV, where 0.5 was allowed and predicting no change gives 1.03", "least_change_taken_as_resolved": "0.65 eV"}}, "failed": {"barrier for electrons": "an error in a change of 1.63 eV, against a bar of 0.50 and 1.60 for predicting no change"}}, "known_limit": "Against 12 measured cases on GaN and SiC, ten of this method's conduction edges were within about 0.8 eV, as often high as low. MgO's was about 3 eV too low, and that of an oxide of Al and Ti 1.5 eV too high. So a change in the barrier for electrons between insulators was no better than predicting none. Where our DFT code holds a lanthanide's 4f shell in the core, it uses pslibrary's PAW files with an added f projector. That projector was set by agreement with VASP, so a repeat in VASP isn't wholly independent.", "caveats": ["The learned potential treated Dy as Y. DFT has Dy with its 4f shell in the core, so the edges leave out any 4f levels.", "By our own rule, a cell is partly crystallised if its cations' strongest Bragg peak is over half a perfect crystal's. Glassy ones have 0.15 to 0.4 of it, and some lie between.", "The hybrid's gaps of these glasses can miss those of real films by about 2 eV either way. Silica's is 9.9 eV against a measured 8.9 (Afanas'ev and Stesmans, 2000), and MgO's barriers on GaN are 2.3 eV for holes and 0.1 for electrons, against a measured 1.2 and 2.8 (Supardan and colleagues, 2019)."], "against_photoemission": "This very pair wasn't compared. In the check's ZrO₂ on GaN, the insulator's conduction edge over the channel's valence edge is 0.32 eV below one group's measured value, and the barrier for holes is 0.75 eV above one group's measured value. This design may miss by another amount.", "quench_ps": 13.8, "partly_crystallised": false, "strongest_bragg_peak_of_the_cations": 0.296, "barriers_ev": {"electrons": 1.187, "holes": 1.223}, "r2scan_gap_at_one_k_point_ev": 2.158, "largest_force_left_ev_angstrom": 0.087, "structure_from_learned_potential": {"lattice_angstrom": [[9.567, 5.524, 0.0], [-9.567, 5.524, 0.0], [0.0, 0.0, 46.824]], "sites_fractional": [["Ga", 0.0025, 0.505, 0.5997], ["Ga", 0.1726, 0.839, 0.5999], ["Ga", 0.0035, 0.004, 0.6007], ["Ga", 0.1689, 0.3356, 0.599], ["Ga", 0.3373, 0.6726, 0.5973], ["Ga", 0.3396, 0.1727, 0.6019], ["Ga", 0.4994, 0.5006, 0.5986], ["Ga", 0.6685, 0.8356, 0.598], ["Ga", 0.5054, 0.0031, 0.5985], ["Ga", 0.6709, 0.3386, 0.5993], ["Ga", 0.8374, 0.6701, 0.5984], ["Ga", 0.8363, 0.1706, 0.5999], ["N", 0.1676, 0.6708, 0.5852], ["N", 0.3387, 0.0068, 0.5863], ["N", 0.1725, 0.17, 0.5866], ["N", 0.3345, 0.5016, 0.5851], ["N", 0.5038, 0.8371, 0.5843], ["N", 0.5029, 0.3357, 0.5859], ["N", 0.6679, 0.6672, 0.5855], ["N", 0.8366, 0.004, 0.586], ["N", 0.6712, 0.1712, 0.5856], ["N", 0.8375, 0.5045, 0.5852], ["N", 0.0041, 0.8387, 0.5861], ["N", 0.0023, 0.3369, 0.5859], ["Ga", 0.1661, 0.6672, 0.5438], ["Ga", 0.334, 0.0012, 0.5444], ["Ga", 0.168, 0.1669, 0.5445], ["Ga", 0.3332, 0.4998, 0.5436], ["Ga", 0.5006, 0.8339, 0.5432], ["Ga", 0.5, 0.3329, 0.5442], ["Ga", 0.6667, 0.6663, 0.5437], ["Ga", 0.8344, 0.0009, 0.5441], ["Ga", 0.6676, 0.1673, 0.544], ["Ga", 0.8341, 0.5004, 0.5438], ["Ga", 0.0008, 0.8344, 0.5443], ["Ga", 0.0001, 0.3338, 0.5441], ["N", 0.0, 0.5, 0.5301], ["N", 0.1667, 0.8333, 0.5301], ["N", 0.0, 0.0, 0.5301], ["N", 0.1667, 0.3333, 0.5301], ["N", 0.3333, 0.6667, 0.5301], ["N", 0.3333, 0.1667, 0.5301], ["N", 0.5, 0.5, 0.5301], ["N", 0.6667, 0.8333, 0.5301], ["N", 0.5, 0.0, 0.5301], ["N", 0.6667, 0.3333, 0.5301], ["N", 0.8333, 0.6667, 0.5301], ["N", 0.8333, 0.1667, 0.5301], ["Ga", 0.0, 0.5, 0.4883], ["Ga", 0.1667, 0.8333, 0.4883], ["Ga", 0.0, 0.0, 0.4883], ["Ga", 0.1667, 0.3333, 0.4883], ["Ga", 0.3333, 0.6667, 0.4883], ["Ga", 0.3333, 0.1667, 0.4883], ["Ga", 0.5, 0.5, 0.4883], ["Ga", 0.6667, 0.8333, 0.4883], ["Ga", 0.5, 0.0, 0.4883], ["Ga", 0.6667, 0.3333, 0.4883], ["Ga", 0.8333, 0.6667, 0.4883], ["Ga", 0.8333, 0.1667, 0.4883], ["N", 0.1667, 0.6667, 0.4746], ["N", 0.3333, 1.0, 0.4746], ["N", 0.1667, 0.1667, 0.4746], ["N", 0.3333, 0.5, 0.4746], ["N", 0.5, 0.8333, 0.4746], ["N", 0.5, 0.3333, 0.4746], ["N", 0.6667, 0.6667, 0.4746], ["N", 0.8333, 1.0, 0.4746], ["N", 0.6667, 0.1667, 0.4746], ["N", 0.8333, 0.5, 0.4746], ["N", 0.0, 0.8333, 0.4746], ["N", 1.0, 0.3333, 0.4746], ["Ga", 0.1667, 0.6667, 0.4328], ["Ga", 0.3333, 1.0, 0.4328], ["Ga", 0.1667, 0.1667, 0.4328], ["Ga", 0.3333, 0.5, 0.4328], ["Ga", 0.5, 0.8333, 0.4328], ["Ga", 0.5, 0.3333, 0.4328], ["Ga", 0.6667, 0.6667, 0.4328], ["Ga", 0.8333, 1.0, 0.4328], ["Ga", 0.6667, 0.1667, 0.4328], ["Ga", 0.8333, 0.5, 0.4328], ["Ga", 0.0, 0.8333, 0.4328], ["Ga", 1.0, 0.3333, 0.4328], ["N", 0.0, 0.5, 0.4191], ["N", 0.1667, 0.8333, 0.4191], ["N", 0.0, 0.0, 0.4191], ["N", 0.1667, 0.3333, 0.4191], ["N", 0.3333, 0.6667, 0.4191], ["N", 0.3333, 0.1667, 0.4191], ["N", 0.5, 0.5, 0.4191], ["N", 0.6667, 0.8333, 0.4191], ["N", 0.5, 0.0, 0.4191], ["N", 0.6667, 0.3333, 0.4191], ["N", 0.8333, 0.6667, 0.4191], ["N", 0.8333, 0.1667, 0.4191], ["Ga", 0.0, 0.5, 0.3773], ["Ga", 0.1667, 0.8333, 0.3773], ["Ga", 0.0, 0.0, 0.3773], ["Ga", 0.1667, 0.3333, 0.3773], ["Ga", 0.3333, 0.6667, 0.3773], ["Ga", 0.3333, 0.1667, 0.3773], ["Ga", 0.5, 0.5, 0.3773], ["Ga", 0.6667, 0.8333, 0.3773], ["Ga", 0.5, 0.0, 0.3773], ["Ga", 0.6667, 0.3333, 0.3773], ["Ga", 0.8333, 0.6667, 0.3773], ["Ga", 0.8333, 0.1667, 0.3773], ["N", 0.1667, 0.6667, 0.3637], ["N", 0.3333, 1.0, 0.3637], ["N", 0.1667, 0.1667, 0.3637], ["N", 0.3333, 0.5, 0.3637], ["N", 0.5, 0.8333, 0.3637], ["N", 0.5, 0.3333, 0.3637], ["N", 0.6667, 0.6667, 0.3637], ["N", 0.8333, 1.0, 0.3637], ["N", 0.6667, 0.1667, 0.3637], ["N", 0.8333, 0.5, 0.3637], ["N", 0.0, 0.8333, 0.3637], ["N", 1.0, 0.3333, 0.3637], ["H", 0.3333, 1.0, 0.3419], ["H", 0.1667, 0.1667, 0.3419], ["H", 0.3333, 0.5, 0.3419], ["H", 0.5, 0.8333, 0.3419], ["H", 0.6667, 0.6667, 0.3419], ["H", 0.6667, 0.1667, 0.3419], ["H", 0.8333, 0.5, 0.3419], ["H", 0.0, 0.8333, 0.3419], ["H", 1.0, 0.3333, 0.3419], ["Ga", 0.0055, 0.5026, 0.997], ["Ga", 0.1637, 0.8354, 0.001], ["Ga", 0.9962, 0.9983, 0.9996], ["Ga", 0.1648, 0.328, 0.9995], ["Ga", 0.3326, 0.6654, 0.0024], ["Ga", 0.3394, 0.163, 0.9981], ["Ga", 0.4959, 0.5003, 0.001], ["Ga", 0.6679, 0.8328, 0.0016], ["Ga", 0.489, 0.987, 0.9983], ["Ga", 0.666, 0.3319, 0.0077], ["Ga", 0.8334, 0.6614, 0.9998], ["Ga", 0.8263, 0.1616, 0.9987], ["N", 0.1651, 0.6673, 0.0142], ["N", 0.3325, 0.9986, 0.0144], ["N", 0.1693, 0.1627, 0.0126], ["N", 0.3284, 0.4955, 0.0146], ["N", 0.5011, 0.8305, 0.0145], ["N", 0.4992, 0.3343, 0.0136], ["N", 0.6668, 0.6633, 0.014], ["N", 0.8331, 0.0013, 0.0144], ["N", 0.6583, 0.1599, 0.013], ["N", 0.8366, 0.4968, 0.0139], ["N", 0.9939, 0.831, 0.0135], ["N", 0.9964, 0.3301, 0.0115], ["Ga", 0.1661, 0.6666, 0.0554], ["Ga", 0.3335, 0.9999, 0.0554], ["Ga", 0.1672, 0.1659, 0.0546], ["Ga", 0.3322, 0.499, 0.0559], ["Ga", 0.5004, 0.8332, 0.0558], ["Ga", 0.4976, 0.3331, 0.0561], ["Ga", 0.6671, 0.6663, 0.0555], ["Ga", 0.8341, 0.0005, 0.0556], ["Ga", 0.6654, 0.1631, 0.0557], ["Ga", 0.8362, 0.5016, 0.056], ["Ga", 0.9994, 0.8334, 0.0553], ["Ga", 0.9995, 0.3331, 0.0542], ["N", 0.0, 0.5, 0.0691], ["N", 0.1667, 0.8333, 0.0691], ["N", 0.0, 0.0, 0.0691], ["N", 0.1667, 0.3333, 0.0691], ["N", 0.3333, 0.6667, 0.0691], ["N", 0.3333, 0.1667, 0.0691], ["N", 0.5, 0.5, 0.0691], ["N", 0.6667, 0.8333, 0.0691], ["N", 0.5, 0.0, 0.0691], ["N", 0.6667, 0.3333, 0.0691], ["N", 0.8333, 0.6667, 0.0691], ["N", 0.8333, 0.1667, 0.0691], ["Ga", 0.0, 0.5, 0.1109], ["Ga", 0.1667, 0.8333, 0.1109], ["Ga", 0.0, 0.0, 0.1109], ["Ga", 0.1667, 0.3333, 0.1109], ["Ga", 0.3333, 0.6667, 0.1109], ["Ga", 0.3333, 0.1667, 0.1109], ["Ga", 0.5, 0.5, 0.1109], ["Ga", 0.6667, 0.8333, 0.1109], ["Ga", 0.5, 0.0, 0.1109], ["Ga", 0.6667, 0.3333, 0.1109], ["Ga", 0.8333, 0.6667, 0.1109], ["Ga", 0.8333, 0.1667, 0.1109], ["N", 0.1667, 0.6667, 0.1246], ["N", 0.3333, 1.0, 0.1246], ["N", 0.1667, 0.1667, 0.1246], ["N", 0.3333, 0.5, 0.1246], ["N", 0.5, 0.8333, 0.1246], ["N", 0.5, 0.3333, 0.1246], ["N", 0.6667, 0.6667, 0.1246], ["N", 0.8333, 1.0, 0.1246], ["N", 0.6667, 0.1667, 0.1246], ["N", 0.8333, 0.5, 0.1246], ["N", 0.0, 0.8333, 0.1246], ["N", 1.0, 0.3333, 0.1246], ["Ga", 0.1667, 0.6667, 0.1664], ["Ga", 0.3333, 1.0, 0.1664], ["Ga", 0.1667, 0.1667, 0.1664], ["Ga", 0.3333, 0.5, 0.1664], ["Ga", 0.5, 0.8333, 0.1664], ["Ga", 0.5, 0.3333, 0.1664], ["Ga", 0.6667, 0.6667, 0.1664], ["Ga", 0.8333, 1.0, 0.1664], ["Ga", 0.6667, 0.1667, 0.1664], ["Ga", 0.8333, 0.5, 0.1664], ["Ga", 0.0, 0.8333, 0.1664], ["Ga", 1.0, 0.3333, 0.1664], ["N", 0.0, 0.5, 0.1801], ["N", 0.1667, 0.8333, 0.1801], ["N", 0.0, 0.0, 0.1801], ["N", 0.1667, 0.3333, 0.1801], ["N", 0.3333, 0.6667, 0.1801], ["N", 0.3333, 0.1667, 0.1801], ["N", 0.5, 0.5, 0.1801], ["N", 0.6667, 0.8333, 0.1801], ["N", 0.5, 0.0, 0.1801], ["N", 0.6667, 0.3333, 0.1801], ["N", 0.8333, 0.6667, 0.1801], ["N", 0.8333, 0.1667, 0.1801], ["Ga", 0.0, 0.5, 0.2219], ["Ga", 0.1667, 0.8333, 0.2219], ["Ga", 0.0, 0.0, 0.2219], ["Ga", 0.1667, 0.3333, 0.2219], ["Ga", 0.3333, 0.6667, 0.2219], ["Ga", 0.3333, 0.1667, 0.2219], ["Ga", 0.5, 0.5, 0.2219], ["Ga", 0.6667, 0.8333, 0.2219], ["Ga", 0.5, 0.0, 0.2219], ["Ga", 0.6667, 0.3333, 0.2219], ["Ga", 0.8333, 0.6667, 0.2219], ["Ga", 0.8333, 0.1667, 0.2219], ["N", 0.1667, 0.6667, 0.2355], ["N", 0.3333, 1.0, 0.2355], ["N", 0.1667, 0.1667, 0.2355], ["N", 0.3333, 0.5, 0.2355], ["N", 0.5, 0.8333, 0.2355], ["N", 0.5, 0.3333, 0.2355], ["N", 0.6667, 0.6667, 0.2355], ["N", 0.8333, 1.0, 0.2355], ["N", 0.6667, 0.1667, 0.2355], ["N", 0.8333, 0.5, 0.2355], ["N", 0.0, 0.8333, 0.2355], ["N", 1.0, 0.3333, 0.2355], ["H", 0.3333, 1.0, 0.2573], ["H", 0.1667, 0.1667, 0.2573], ["H", 0.3333, 0.5, 0.2573], ["H", 0.5, 0.8333, 0.2573], ["H", 0.6667, 0.6667, 0.2573], ["H", 0.6667, 0.1667, 0.2573], ["H", 0.8333, 0.5, 0.2573], ["H", 0.0, 0.8333, 0.2573], ["H", 1.0, 0.3333, 0.2573], ["O", 0.7987, 0.7533, 0.7509], ["O", 0.0046, 0.5046, 0.6399], ["O", 0.6676, 0.4984, 0.9131], ["O", 0.8771, 0.7375, 0.8617], ["O", 0.1845, 0.856, 0.6389], ["Zr", 0.2424, 0.5639, 0.7811], ["O", 0.4838, 0.0353, 0.7539], ["O", 0.4441, 0.7655, 0.8656], ["O", 0.4599, 0.8737, 0.6918], ["Zr", 0.0624, 0.8344, 0.8781], ["Zr", 0.8256, 0.0094, 0.9354], ["Zr", 0.0525, 0.5167, 0.72], ["O", 0.7333, 0.1973, 0.8425], ["O", 0.214, 0.1994, 0.8332], ["Zr", 0.4017, 0.4135, 0.8276], ["O", 0.5817, 0.5971, 0.8567], ["Zr", 0.7684, 0.6366, 0.8267], ["Dy", 0.0196, 0.7289, 0.6686], ["Zr", 0.1912, 0.08, 0.7199], ["O", 0.0094, 0.0332, 0.6394], ["O", 0.9996, 0.0955, 0.7893], ["Zr", 0.3096, 0.5024, 0.9369], ["O", 0.7742, 0.8206, 0.911], ["O", 0.9801, 0.2016, 0.8493], ["O", 0.9637, 0.4232, 0.8706], ["O", 0.1609, 0.9243, 0.6946], ["O", 0.2459, 0.7703, 0.7847], ["Zr", 0.8306, 0.2029, 0.881], ["O", 0.2686, 0.6387, 0.7384], ["Zr", 0.4409, 0.6981, 0.7138], ["O", 0.9842, 0.6207, 0.7455], ["O", 0.6247, 0.7697, 0.6888], ["O", 0.1575, 0.647, 0.6882], ["O", 0.6637, 0.9559, 0.7924], ["O", 0.8721, 0.2319, 0.7948], ["Zr", 0.398, 0.3441, 0.6723], ["O", 0.4571, 0.3135, 0.8596], ["O", 0.8084, 0.6204, 0.961], ["O", 0.5048, 0.5744, 0.7448], ["O", 0.6681, 0.9952, 0.9057], ["O", 0.8717, 0.4909, 0.6955], ["O", 0.8249, 0.0297, 0.6858], ["Zr", 0.4999, 0.4514, 0.8908], ["O", 0.4432, 0.7153, 0.79], ["Zr", 0.6694, 0.6544, 0.6602], ["Dy", 0.5535, 0.0887, 0.9271], ["Zr", 0.4637, 0.3958, 0.7645], ["O", 0.9823, 0.0647, 0.7304], ["O", 0.5189, 0.9986, 0.6377], ["O", 0.5905, 0.4845, 0.6891], ["O", 0.2848, 0.4326, 0.8602], ["O", 0.5832, 0.5488, 0.7988], ["Zr", 0.0718, 0.7768, 0.7795], ["O", 0.3302, 0.6698, 0.6359], ["O", 0.6275, 0.8514, 0.7395], ["O", 0.2858, 0.2245, 0.7539], ["Zr", 0.0116, 0.1698, 0.6655], ["Zr", 0.9394, 0.2035, 0.7565], ["O", 0.3062, 0.4217, 0.7914], ["O", 0.7623, 0.2795, 0.9126], ["O", 0.3487, 0.5246, 0.6876], ["O", 0.7755, 0.1227, 0.9607], ["Zr", 0.4001, 0.917, 0.8658], ["O", 0.0823, 0.4013, 0.7537], ["O", 0.8374, 0.6776, 0.6382], ["O", 0.6981, 0.3548, 0.6378], ["Zr", 0.8035, 0.8824, 0.717], ["Zr", 0.2351, 0.7591, 0.9389], ["Dy", 0.8786, 0.5048, 0.9245], ["Zr", 0.1863, 0.1031, 0.7933], ["O", 0.4894, 0.5245, 0.9618], ["O", 0.4492, 0.9414, 0.9608], ["O", 0.4348, 0.265, 0.8033], ["O", 0.9894, 0.0204, 0.96], ["O", 0.1635, 0.3416, 0.6393], ["O", 0.5003, 0.6198, 0.9109], ["O", 0.1395, 0.9566, 0.7571], ["Zr", 0.1419, 0.2171, 0.8709], ["O", 0.6614, 0.8232, 0.6374], ["O", 0.4521, 0.0091, 0.8236], ["O", 0.347, 0.9036, 0.9083], ["O", 0.1565, 0.8478, 0.9623], ["O", 0.3002, 0.3308, 0.909], ["O", 0.6511, 0.1626, 0.6857], ["Zr", 0.5567, 0.2231, 0.8384], ["O", 0.6133, 0.3629, 0.7455], ["O", 0.9713, 0.1592, 0.9055], ["O", 0.6952, 0.8318, 0.9627], ["O", 0.3707, 0.1714, 0.9593], ["Dy", 0.7681, 0.5685, 0.725], ["O", 0.9206, 0.6249, 0.8055], ["Zr", 0.8205, 0.3355, 0.6641], ["O", 0.1326, 0.5264, 0.8172], ["Dy", 0.3593, 0.0062, 0.6669], ["O", 0.3184, 0.6547, 0.963], ["O", 0.1928, 0.2187, 0.6889], ["O", 0.4066, 0.1801, 0.7022], ["Dy", 0.1918, 0.5719, 0.8646], ["O", 0.1216, 0.923, 0.8118], ["O", 0.7884, 0.2211, 0.7379], ["Zr", 0.597, 0.1851, 0.7264], ["Zr", 0.4614, 0.9156, 0.7869], ["O", 0.1875, 0.3279, 0.9602], ["O", 0.3663, 0.1931, 0.6423], ["O", 0.217, 0.58, 0.9119], ["Zr", 0.6411, 0.7513, 0.7768], ["O", 0.1964, 0.7873, 0.858], ["O", 0.8436, 0.746, 0.6934], ["O", 0.7542, 0.9604, 0.8559], ["O", 0.8433, 0.1809, 0.6405], ["Dy", 0.9021, 0.4074, 0.823], ["Zr", 0.6729, 0.6607, 0.9409], ["Zr", 0.1972, 0.5254, 0.66], ["O", 0.0151, 0.3561, 0.6877], ["Dy", 0.1907, 0.1398, 0.9373], ["O", 0.7095, 0.4238, 0.8333], ["Zr", 0.6321, 0.9545, 0.666], ["Zr", 0.6372, 0.7962, 0.8784], ["O", 0.0479, 0.7152, 0.9102], ["Zr", 0.8379, 0.0535, 0.8177], ["O", 0.137, 0.0386, 0.89], ["O", 0.018, 0.5307, 0.9586], ["O", 0.784, 0.8169, 0.8098], ["O", 0.4981, 0.4961, 0.6388], ["O", 0.5122, 0.1213, 0.8772]]}, "structure_after_r2scan": {"lattice_angstrom": [[9.567, 5.524, 0.0], [-9.567, 5.524, 0.0], [0.0, 0.0, 46.824]], "sites_fractional": [["Ga", 0.0018, 0.5035, 0.5996], ["Ga", 0.1713, 0.8373, 0.5997], ["Ga", 0.0028, 0.0032, 0.6006], ["Ga", 0.1684, 0.3344, 0.5991], ["Ga", 0.3362, 0.6708, 0.5972], ["Ga", 0.3392, 0.1714, 0.6017], ["Ga", 0.4989, 0.4993, 0.5983], ["Ga", 0.6679, 0.8343, 0.5979], ["Ga", 0.5046, 0.0016, 0.5985], ["Ga", 0.6705, 0.3371, 0.599], ["Ga", 0.8368, 0.6689, 0.5983], ["Ga", 0.8359, 0.1696, 0.5998], ["N", 0.167, 0.6696, 0.5851], ["N", 0.3381, 0.0054, 0.5863], ["N", 0.1721, 0.1692, 0.5865], ["N", 0.334, 0.5003, 0.585], ["N", 0.5031, 0.8357, 0.5843], ["N", 0.5026, 0.3346, 0.5858], ["N", 0.6675, 0.6663, 0.5854], ["N", 0.8359, 0.003, 0.5859], ["N", 0.6706, 0.1697, 0.5855], ["N", 0.8371, 0.5035, 0.5851], ["N", 0.0033, 0.8378, 0.5861], ["N", 0.0021, 0.3358, 0.5859], ["Ga", 0.166, 0.667, 0.5438], ["Ga", 0.3339, 0.0012, 0.5444], ["Ga", 0.1679, 0.1669, 0.5445], ["Ga", 0.3332, 0.4996, 0.5436], ["Ga", 0.5005, 0.8339, 0.5432], ["Ga", 0.4999, 0.3328, 0.5441], ["Ga", 0.6667, 0.6664, 0.5437], ["Ga", 0.8342, 0.0009, 0.5442], ["Ga", 0.6675, 0.1671, 0.544], ["Ga", 0.8341, 0.5004, 0.5437], ["Ga", 0.0007, 0.8344, 0.5443], ["Ga", 0.0002, 0.3338, 0.5441], ["N", 0.0, 0.5, 0.5301], ["N", 0.1667, 0.8333, 0.5301], ["N", 0.0, 0.0, 0.5301], ["N", 0.1667, 0.3333, 0.5301], ["N", 0.3333, 0.6667, 0.5301], ["N", 0.3333, 0.1667, 0.5301], ["N", 0.5, 0.5, 0.5301], ["N", 0.6667, 0.8333, 0.5301], ["N", 0.5, 0.0, 0.5301], ["N", 0.6667, 0.3333, 0.5301], ["N", 0.8333, 0.6667, 0.5301], ["N", 0.8333, 0.1667, 0.5301], ["Ga", 0.0, 0.5, 0.4883], ["Ga", 0.1667, 0.8333, 0.4883], ["Ga", 0.0, 0.0, 0.4883], ["Ga", 0.1667, 0.3333, 0.4883], ["Ga", 0.3333, 0.6667, 0.4883], ["Ga", 0.3333, 0.1667, 0.4883], ["Ga", 0.5, 0.5, 0.4883], ["Ga", 0.6667, 0.8333, 0.4883], ["Ga", 0.5, 0.0, 0.4883], ["Ga", 0.6667, 0.3333, 0.4883], ["Ga", 0.8333, 0.6667, 0.4883], ["Ga", 0.8333, 0.1667, 0.4883], ["N", 0.1667, 0.6667, 0.4746], ["N", 0.3333, 1.0, 0.4746], ["N", 0.1667, 0.1667, 0.4746], ["N", 0.3333, 0.5, 0.4746], ["N", 0.5, 0.8333, 0.4746], ["N", 0.5, 0.3333, 0.4746], ["N", 0.6667, 0.6667, 0.4746], ["N", 0.8333, 1.0, 0.4746], ["N", 0.6667, 0.1667, 0.4746], ["N", 0.8333, 0.5, 0.4746], ["N", 0.0, 0.8333, 0.4746], ["N", 1.0, 0.3333, 0.4746], ["Ga", 0.1667, 0.6667, 0.4328], ["Ga", 0.3333, 1.0, 0.4328], ["Ga", 0.1667, 0.1667, 0.4328], ["Ga", 0.3333, 0.5, 0.4328], ["Ga", 0.5, 0.8333, 0.4328], ["Ga", 0.5, 0.3333, 0.4328], ["Ga", 0.6667, 0.6667, 0.4328], ["Ga", 0.8333, 1.0, 0.4328], ["Ga", 0.6667, 0.1667, 0.4328], ["Ga", 0.8333, 0.5, 0.4328], ["Ga", 0.0, 0.8333, 0.4328], ["Ga", 1.0, 0.3333, 0.4328], ["N", 0.0, 0.5, 0.4191], ["N", 0.1667, 0.8333, 0.4191], ["N", 0.0, 0.0, 0.4191], ["N", 0.1667, 0.3333, 0.4191], ["N", 0.3333, 0.6667, 0.4191], ["N", 0.3333, 0.1667, 0.4191], ["N", 0.5, 0.5, 0.4191], ["N", 0.6667, 0.8333, 0.4191], ["N", 0.5, 0.0, 0.4191], ["N", 0.6667, 0.3333, 0.4191], ["N", 0.8333, 0.6667, 0.4191], ["N", 0.8333, 0.1667, 0.4191], ["Ga", 0.0, 0.5, 0.3773], ["Ga", 0.1667, 0.8333, 0.3773], ["Ga", 0.0, 0.0, 0.3773], ["Ga", 0.1667, 0.3333, 0.3773], ["Ga", 0.3333, 0.6667, 0.3773], ["Ga", 0.3333, 0.1667, 0.3773], ["Ga", 0.5, 0.5, 0.3773], ["Ga", 0.6667, 0.8333, 0.3773], ["Ga", 0.5, 0.0, 0.3773], ["Ga", 0.6667, 0.3333, 0.3773], ["Ga", 0.8333, 0.6667, 0.3773], ["Ga", 0.8333, 0.1667, 0.3773], ["N", 0.1667, 0.6667, 0.3637], ["N", 0.3333, 1.0, 0.3637], ["N", 0.1667, 0.1667, 0.3637], ["N", 0.3333, 0.5, 0.3637], ["N", 0.5, 0.8333, 0.3637], ["N", 0.5, 0.3333, 0.3637], ["N", 0.6667, 0.6667, 0.3637], ["N", 0.8333, 1.0, 0.3637], ["N", 0.6667, 0.1667, 0.3637], ["N", 0.8333, 0.5, 0.3637], ["N", 0.0, 0.8333, 0.3637], ["N", 1.0, 0.3333, 0.3637], ["H", 0.3333, 1.0, 0.3419], ["H", 0.1667, 0.1667, 0.3419], ["H", 0.3333, 0.5, 0.3419], ["H", 0.5, 0.8333, 0.3419], ["H", 0.6667, 0.6667, 0.3419], ["H", 0.6667, 0.1667, 0.3419], ["H", 0.8333, 0.5, 0.3419], ["H", 0.0, 0.8333, 0.3419], ["H", 1.0, 0.3333, 0.3419], ["Ga", 0.0042, 0.5026, 0.9972], ["Ga", 0.1626, 0.8353, 0.0007], ["Ga", 0.9947, 0.998, 0.999], ["Ga", 0.1638, 0.3276, 0.9994], ["Ga", 0.3312, 0.6652, 0.0021], ["Ga", 0.3385, 0.1628, 0.9978], ["Ga", 0.4946, 0.5006, 0.0009], ["Ga", 0.667, 0.833, 0.0014], ["Ga", 0.4879, 0.9868, 0.9979], ["Ga", 0.665, 0.3321, 0.0074], ["Ga", 0.8314, 0.6607, 0.9996], ["Ga", 0.8254, 0.1618, 0.9985], ["N", 0.1645, 0.6677, 0.0142], ["N", 0.3317, 0.9986, 0.0143], ["N", 0.168, 0.1621, 0.0124], ["N", 0.3271, 0.4956, 0.0146], ["N", 0.4999, 0.8302, 0.0143], ["N", 0.4981, 0.3344, 0.0135], ["N", 0.6658, 0.6635, 0.014], ["N", 0.8324, 0.0014, 0.0142], ["N", 0.6575, 0.1601, 0.0129], ["N", 0.8355, 0.4971, 0.0139], ["N", 0.9924, 0.8307, 0.0133], ["N", 0.9957, 0.3302, 0.0116], ["Ga", 0.1661, 0.6669, 0.0554], ["Ga", 0.3334, 0.0, 0.0552], ["Ga", 0.167, 0.1657, 0.0545], ["Ga", 0.332, 0.4993, 0.0558], ["Ga", 0.5001, 0.8333, 0.0556], ["Ga", 0.4974, 0.3331, 0.056], ["Ga", 0.667, 0.6666, 0.0554], ["Ga", 0.834, 0.0004, 0.0554], ["Ga", 0.6653, 0.1632, 0.0556], ["Ga", 0.8361, 0.5018, 0.056], ["Ga", 0.9991, 0.8336, 0.0551], ["Ga", 0.9996, 0.3333, 0.0542], ["N", 0.0, 0.5, 0.0691], ["N", 0.1667, 0.8333, 0.0691], ["N", 0.0, 0.0, 0.0691], ["N", 0.1667, 0.3333, 0.0691], ["N", 0.3333, 0.6667, 0.0691], ["N", 0.3333, 0.1667, 0.0691], ["N", 0.5, 0.5, 0.0691], ["N", 0.6667, 0.8333, 0.0691], ["N", 0.5, 0.0, 0.0691], ["N", 0.6667, 0.3333, 0.0691], ["N", 0.8333, 0.6667, 0.0691], ["N", 0.8333, 0.1667, 0.0691], ["Ga", 0.0, 0.5, 0.1109], ["Ga", 0.1667, 0.8333, 0.1109], ["Ga", 0.0, 0.0, 0.1109], ["Ga", 0.1667, 0.3333, 0.1109], ["Ga", 0.3333, 0.6667, 0.1109], ["Ga", 0.3333, 0.1667, 0.1109], ["Ga", 0.5, 0.5, 0.1109], ["Ga", 0.6667, 0.8333, 0.1109], ["Ga", 0.5, 0.0, 0.1109], ["Ga", 0.6667, 0.3333, 0.1109], ["Ga", 0.8333, 0.6667, 0.1109], ["Ga", 0.8333, 0.1667, 0.1109], ["N", 0.1667, 0.6667, 0.1246], ["N", 0.3333, 1.0, 0.1246], ["N", 0.1667, 0.1667, 0.1246], ["N", 0.3333, 0.5, 0.1246], ["N", 0.5, 0.8333, 0.1246], ["N", 0.5, 0.3333, 0.1246], ["N", 0.6667, 0.6667, 0.1246], ["N", 0.8333, 1.0, 0.1246], ["N", 0.6667, 0.1667, 0.1246], ["N", 0.8333, 0.5, 0.1246], ["N", 0.0, 0.8333, 0.1246], ["N", 1.0, 0.3333, 0.1246], ["Ga", 0.1667, 0.6667, 0.1664], ["Ga", 0.3333, 1.0, 0.1664], ["Ga", 0.1667, 0.1667, 0.1664], ["Ga", 0.3333, 0.5, 0.1664], ["Ga", 0.5, 0.8333, 0.1664], ["Ga", 0.5, 0.3333, 0.1664], ["Ga", 0.6667, 0.6667, 0.1664], ["Ga", 0.8333, 1.0, 0.1664], ["Ga", 0.6667, 0.1667, 0.1664], ["Ga", 0.8333, 0.5, 0.1664], ["Ga", 0.0, 0.8333, 0.1664], ["Ga", 1.0, 0.3333, 0.1664], ["N", 0.0, 0.5, 0.1801], ["N", 0.1667, 0.8333, 0.1801], ["N", 0.0, 0.0, 0.1801], ["N", 0.1667, 0.3333, 0.1801], ["N", 0.3333, 0.6667, 0.1801], ["N", 0.3333, 0.1667, 0.1801], ["N", 0.5, 0.5, 0.1801], ["N", 0.6667, 0.8333, 0.1801], ["N", 0.5, 0.0, 0.1801], ["N", 0.6667, 0.3333, 0.1801], ["N", 0.8333, 0.6667, 0.1801], ["N", 0.8333, 0.1667, 0.1801], ["Ga", 0.0, 0.5, 0.2219], ["Ga", 0.1667, 0.8333, 0.2219], ["Ga", 0.0, 0.0, 0.2219], ["Ga", 0.1667, 0.3333, 0.2219], ["Ga", 0.3333, 0.6667, 0.2219], ["Ga", 0.3333, 0.1667, 0.2219], ["Ga", 0.5, 0.5, 0.2219], ["Ga", 0.6667, 0.8333, 0.2219], ["Ga", 0.5, 0.0, 0.2219], ["Ga", 0.6667, 0.3333, 0.2219], ["Ga", 0.8333, 0.6667, 0.2219], ["Ga", 0.8333, 0.1667, 0.2219], ["N", 0.1667, 0.6667, 0.2355], ["N", 0.3333, 1.0, 0.2355], ["N", 0.1667, 0.1667, 0.2355], ["N", 0.3333, 0.5, 0.2355], ["N", 0.5, 0.8333, 0.2355], ["N", 0.5, 0.3333, 0.2355], ["N", 0.6667, 0.6667, 0.2355], ["N", 0.8333, 1.0, 0.2355], ["N", 0.6667, 0.1667, 0.2355], ["N", 0.8333, 0.5, 0.2355], ["N", 0.0, 0.8333, 0.2355], ["N", 1.0, 0.3333, 0.2355], ["H", 0.3333, 1.0, 0.2573], ["H", 0.1667, 0.1667, 0.2573], ["H", 0.3333, 0.5, 0.2573], ["H", 0.5, 0.8333, 0.2573], ["H", 0.6667, 0.6667, 0.2573], ["H", 0.6667, 0.1667, 0.2573], ["H", 0.8333, 0.5, 0.2573], ["H", 0.0, 0.8333, 0.2573], ["H", 1.0, 0.3333, 0.2573], ["O", 0.7939, 0.7471, 0.7506], ["O", 0.0026, 0.502, 0.6398], ["O", 0.6615, 0.4987, 0.9129], ["O", 0.8756, 0.7321, 0.8615], ["O", 0.1806, 0.8505, 0.6387], ["Zr", 0.2354, 0.5577, 0.7808], ["O", 0.4784, 0.0301, 0.7537], ["O", 0.4336, 0.7598, 0.8656], ["O", 0.4555, 0.8681, 0.6918], ["Zr", 0.0575, 0.8314, 0.8788], ["Zr", 0.8216, 0.0094, 0.935], ["Zr", 0.0479, 0.5111, 0.7198], ["O", 0.7275, 0.1951, 0.8428], ["O", 0.2077, 0.1958, 0.8328], ["Zr", 0.3956, 0.4092, 0.8272], ["O", 0.5778, 0.5975, 0.8567], ["Zr", 0.7639, 0.633, 0.8265], ["Dy", 0.0161, 0.7229, 0.6687], ["Zr", 0.1892, 0.0764, 0.7196], ["O", 0.0064, 0.0313, 0.6392], ["O", 0.9919, 0.0891, 0.7888], ["Zr", 0.304, 0.4998, 0.9367], ["O", 0.7681, 0.8191, 0.9107], ["O", 0.9707, 0.1903, 0.8491], ["O", 0.9597, 0.4173, 0.8696], ["O", 0.1547, 0.9203, 0.6938], ["O", 0.2392, 0.7646, 0.7836], ["Zr", 0.8265, 0.2046, 0.8809], ["O", 0.2631, 0.6297, 0.7378], ["Zr", 0.4377, 0.6919, 0.7139], ["O", 0.9787, 0.6152, 0.7449], ["O", 0.6209, 0.7639, 0.6888], ["O", 0.1544, 0.6423, 0.6882], ["O", 0.6573, 0.9502, 0.7914], ["O", 0.8653, 0.2275, 0.7947], ["Zr", 0.3953, 0.3413, 0.6717], ["O", 0.4515, 0.3109, 0.8596], ["O", 0.801, 0.616, 0.961], ["O", 0.5007, 0.5685, 0.7443], ["O", 0.6636, 0.9951, 0.9055], ["O", 0.8685, 0.4875, 0.6949], ["O", 0.82, 0.0236, 0.6853], ["Zr", 0.4942, 0.4507, 0.8902], ["O", 0.4373, 0.7101, 0.789], ["Zr", 0.6672, 0.651, 0.66], ["Dy", 0.545, 0.0866, 0.9261], ["Zr", 0.4601, 0.3909, 0.7644], ["O", 0.9784, 0.0612, 0.7294], ["O", 0.5149, 0.9933, 0.6376], ["O", 0.5873, 0.4789, 0.6885], ["O", 0.2793, 0.4295, 0.8598], ["O", 0.5771, 0.5442, 0.7986], ["Zr", 0.0649, 0.7719, 0.7787], ["O", 0.3264, 0.6639, 0.6356], ["O", 0.6252, 0.847, 0.7391], ["O", 0.2808, 0.2209, 0.7538], ["Zr", 0.0083, 0.1654, 0.6658], ["Zr", 0.9319, 0.1971, 0.7563], ["O", 0.3007, 0.4172, 0.7911], ["O", 0.7554, 0.2802, 0.9122], ["O", 0.3468, 0.521, 0.687], ["O", 0.7767, 0.1252, 0.9606], ["Zr", 0.3925, 0.9132, 0.8653], ["O", 0.0738, 0.3954, 0.7538], ["O", 0.8347, 0.6733, 0.638], ["O", 0.6956, 0.3488, 0.6375], ["Zr", 0.8008, 0.8768, 0.7167], ["Zr", 0.2287, 0.7554, 0.9387], ["Dy", 0.87, 0.5041, 0.9254], ["Zr", 0.179, 0.0983, 0.7928], ["O", 0.4846, 0.5243, 0.962], ["O", 0.4471, 0.9407, 0.9605], ["O", 0.4289, 0.26, 0.8032], ["O", 0.9868, 0.0188, 0.9594], ["O", 0.1628, 0.3382, 0.6393], ["O", 0.494, 0.6181, 0.9111], ["O", 0.1338, 0.952, 0.7565], ["Zr", 0.1355, 0.2133, 0.8704], ["O", 0.6594, 0.8199, 0.6372], ["O", 0.4467, 0.0051, 0.8234], ["O", 0.3402, 0.9002, 0.9081], ["O", 0.1525, 0.8461, 0.9622], ["O", 0.2959, 0.3296, 0.909], ["O", 0.6478, 0.1574, 0.6854], ["Zr", 0.5501, 0.2197, 0.8383], ["O", 0.6077, 0.3572, 0.7449], ["O", 0.9646, 0.1574, 0.9053], ["O", 0.6915, 0.8314, 0.9625], ["O", 0.3681, 0.1697, 0.959], ["Dy", 0.7636, 0.5623, 0.7247], ["O", 0.9132, 0.6188, 0.8047], ["Zr", 0.8169, 0.3306, 0.664], ["O", 0.1276, 0.5234, 0.8171], ["Dy", 0.354, 0.0006, 0.6666], ["O", 0.3122, 0.652, 0.9629], ["O", 0.1911, 0.2148, 0.6886], ["O", 0.4021, 0.1717, 0.702], ["Dy", 0.1863, 0.5695, 0.8643], ["O", 0.1154, 0.9178, 0.811], ["O", 0.784, 0.2179, 0.7372], ["Zr", 0.5905, 0.1789, 0.7259], ["Zr", 0.4537, 0.9094, 0.7866], ["O", 0.1838, 0.3247, 0.9601], ["O", 0.3629, 0.1882, 0.642], ["O", 0.2114, 0.5766, 0.9118], ["Zr", 0.6363, 0.7466, 0.7764], ["O", 0.189, 0.7836, 0.858], ["O", 0.8393, 0.74, 0.6929], ["O", 0.738, 0.9502, 0.8546], ["O", 0.8434, 0.1798, 0.6403], ["Dy", 0.8964, 0.404, 0.8224], ["Zr", 0.6666, 0.6595, 0.9407], ["Zr", 0.1935, 0.5214, 0.6599], ["O", 0.012, 0.3517, 0.6873], ["Dy", 0.1879, 0.139, 0.9369], ["O", 0.7026, 0.4194, 0.8327], ["Zr", 0.6266, 0.9481, 0.6661], ["Zr", 0.6272, 0.7932, 0.8786], ["O", 0.0426, 0.7094, 0.9106], ["Zr", 0.829, 0.0473, 0.8173], ["O", 0.1322, 0.037, 0.8901], ["O", 0.013, 0.53, 0.9589], ["O", 0.7795, 0.8116, 0.8092], ["O", 0.4966, 0.4933, 0.6384], ["O", 0.5034, 0.1171, 0.8771]]}, "definitions": "The barrier for holes is the channel's valence edge less the insulator's, and that for electrons is the insulator's conduction edge less the channel's. By our own rule, the glass's valence edge passes over one filled level for every 20 anions, which in oxides usually puts it 0.2 to 0.7 eV under the highest, and with nitrogen can put it further. Its conduction edge passes over up to as many empty levels that are spread over fewer than ten atoms.", "run_times": ["r²SCAN and HSE06 on the channel's crystal in our DFT code (4 atoms): 11 s on 16 vCPUs (Intel Xeon).", "melt, quench and vibrations of the glass with PET-MAD, 6 runs (87 atoms): 857 to 2,019 s each on 4 vCPUs (AMD EPYC, Intel Xeon).", "r²SCAN relaxation of the glass in our DFT code, 6 runs (87 atoms): 115 to 360 s each on 16 vCPUs (AMD EPYC, Intel Xeon).", "levels of the glass in our DFT code, once with HSE06 and twice with dielectric-dependent PBE0, 6 runs (87 atoms): 137 to 393 s each on 16 vCPUs (AMD EPYC, Intel Xeon).", "melt and quench of the insulator on the channel with PET-MAD, 10 runs (293 atoms): 800 to 1,770 s each on 16 vCPUs (AMD EPYC, Intel Xeon).", "r²SCAN relaxation of the stack in our DFT code, 10 runs (383 atoms): 361 to 1,675 s each on 16 vCPUs (AMD EPYC, Intel Xeon)."]}